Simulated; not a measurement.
{"formula": "MnIn2F8", "space_group": "C2/m", "property": "dielectric response", "method": {"name": "r²SCAN+U (U = 1.7 eV on Mn) finite displacements for the vibrations and the Born charges, by forces and Berry phases, and HSE06 perturbation theory for the electronic permittivity, at 0 K, in its magnetic order", "program": "dft", "known_error": "In our tests of this method on magnetic insulators in which HSE06 gave a value, most of them with a U, the electronic permittivity was typically 5% from the measured one (12 crystals, whose mean errors reached 10%), and the static one typically 7% (15, many measured at room temperature, whose mean errors reached 21%)."}, "notes": ["Perturbation theory here doesn't take r²SCAN with spin, so the electronic permittivity is HSE06's, on the same structure.", "The indices and the reflectance, at normal incidence, hold well below the gap and above the vibrations, and the polarisability is by Clausius and Mossotti's relation. A single permittivity is a mean over directions, and the single index and the reflectance follow from the mean electronic permittivity. The principal indices are listed lowest first, and the birefringence is their spread.", "Tensors have x along a and y in the plane of a and b, and a Born tensor is that of the atom at its site's listed position, with a row for each direction of the field. An element's sites are numbered in the structure's order.", "The listed frequencies are harmonic, at Γ and transverse, with each degenerate set given once. Stability away from Γ wasn't calculated.", "The remaining notes are on the crystal's structure and ground state.", "In our tests on five chlorides and bromides, the gap in r²SCAN with a U was up to 1.5 eV too narrow. We have tested no fluoride, whose gap may be several eV too narrow.", "r²SCAN+U can choose the wrong magnetic order, or give one to a crystal that really has none."], "values": {"static_permittivity": 7.44, "electronic_permittivity": 2.29, "ionic_permittivity": 5.15, "refractive_index": 1.51, "principal_refractive_indices": [1.489, 1.507, 1.547], "birefringence": 0.058, "reflectance_below_the_gap": 0.042, "electronic_polarisability_Å3_per_formula_unit": 10.6, "static_permittivity_tensor": [[6.07, 0, 1.03], [0, 9.56, 0], [1.03, 0, 6.71]], "electronic_permittivity_tensor": [[2.38, 0, -0.04], [0, 2.27, 0], [-0.04, 0, 2.22]], "born_charges_e": [{"site": "Mn", "mean": 2.44, "tensor": [[2.61, 0, 0.07], [0, 2.02, 0], [0.03, 0, 2.7]]}, {"site": "In", "mean": 3.24, "tensor": [[3.43, 0, -0.09], [0, 3.45, 0], [-0.07, 0, 2.84]]}, {"site": "F1", "mean": -1.09, "tensor": [[-1.47, 0, 0.48], [0, -0.72, 0], [0.52, 0, -1.06]]}, {"site": "F2", "mean": -1.06, "tensor": [[-1.46, 0, 0.11], [0, -0.73, 0], [0.11, 0, -0.98]]}, {"site": "F3", "mean": -1.16, "tensor": [[-0.9, 0, -0.27], [0.03, -1.5, -0.2], [-0.29, -0.13, -1.07]]}], "infrared_active_frequencies_cm-1": [78, 134, 138, 178, 205, 225, 228, 255, 288, 291, 331, 364, 368, 470, 565], "permittivity_that_each_adds": [0.27, 1.35, 1.0, 0.35, 0.56, 0.1, 0.0, 0.13, 0.02, 0.31, 0.24, 0.44, 0.11, 0.12, 0.15], "other_optical_frequencies_cm-1": [70, 84, 118, 122, 193, 206, 212, 230, 292, 300, 400, 411, 417, 446, 571], "highest_polar_longitudinal_frequency_cm-1": 637}, "structure": {"cell": {"a": 8.867, "b": 6.678, "c": 5.153, "beta": 104.16}, "sites": [["Mn", "2a", 0, 0, 0], ["In", "4i", 0.3201, 0, 0.5631], ["F", "4i", 0.1661, 0, 0.7964], ["F", "4i", 0.4361, 0, 0.252], ["F", "8j", 0.1455, 0.1939, 0.2988]], "relaxed_in": "r²SCAN+U (U = 1.7 eV on Mn)", "starting_structure": "a calculated one from the Alexandria database"}, "ground_state": {"method": "r²SCAN+U", "program": "dft", "energy_above_hull_meV_per_atom": 21, "magnetic_order": "antiferromagnetic"}, "notes_on_the_results": {"notes": ["Of the 5.15 that the ions add to the mean permittivity, 1.35 comes from the vibration at 134 cm⁻¹ (kinetic energy 57% Mn and 43% F), 1.00 from that at 138 cm⁻¹ (86% F) and 0.56 from that at 205 cm⁻¹ (81% F and 12% In). The lowest vibration that adds 0.1 or more is at 78 cm⁻¹ (95% F), and adds 0.27. The polar vibrations' mean frequency, weighted by what each adds and taken over inverse squares, is 156 cm⁻¹.", "The lowest optical vibration's kinetic energy is 97% F, and the highest one's 95% F.", "The structure's symmetry forbids piezoelectricity.", "For comparison, the crystal was relaxed again and calculated wholly in PBEsol, with a U of 3.9 eV on Mn. Its volume there is 1.2% larger. Its gap on the k-mesh is then 2.13 eV. That gives a mean electronic permittivity of 2.55 and a static one of 8.22, with the lowest vibration at 72 cm⁻¹. That relaxation, and any run in PBEsol with phonons or Berry phases, count in this record's times, but not in its values."]}, "run_times": {"this_property": ["r²SCAN+U finite-difference Γ-point phonons with their ground state (22 atoms, 48 k-points, spin-polarised): 2.1 min on 16 vCPUs (AMD EPYC).", "r²SCAN+U single point with Berry-phase polarisation, 21 runs (22 atoms, 5×5×5 k-mesh, spin-polarised): 11 s to 2.2 min each on 16 vCPUs, summing to 14 min.", "HSE06 single point (22 atoms, 18 k-points, spin-polarised): 50 s on 16 vCPUs (Intel Xeon).", "HSE06 DFPT permittivity and Born charges with their ground state (22 atoms, 18 k-points, further k-points of its own for the field's response, spin-polarised): 3.0 min on 32 vCPUs (AMD EPYC).", "PBEsol+U single point (22 atoms, 36 k-points, spin-polarised): 12 s on 4 vCPUs (AMD EPYC).", "PBEsol+U single point (22 atoms, 144 k-points, spin-polarised): 11 s on 16 vCPUs (AMD EPYC).", "PBEsol+U relaxation (22 atoms, 36 k-points, spin-polarised, 6 steps): 12 s on 16 vCPUs (AMD EPYC).", "PBEsol+U single point with band energies, 2 runs (22 atoms, 144 k-points, spin-polarised): 14 s (bands at 10 k-points) and 21 s (bands at 75 k-points) on 16 vCPUs (AMD EPYC).", "PBEsol+U DFPT Γ-point phonons, permittivity and Born charges with their ground state (22 atoms, 48 k-points, further k-points of its own for the field's response, spin-polarised): 60 s on 16 vCPUs (AMD EPYC).", "Together these used 6.7 vCPU-hours."]}}